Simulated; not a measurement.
{"series": "Core levels after adsorption of Pt(MeCp)Me3 on the metals, nitrides and oxides that meet in selective deposition", "what_changes": "the surface", "about": "These values are gathered from the members' own records, and the series may have further members that aren't given here. A pair of members is compared in the methods that have both. The methods disagree on it if two put it in opposite orders, each by more than any stated margin, and it's otherwise too close to tell if one is within that margin. Signs are counted likewise. A percentage is null where the mean size is within the margin. Agreement between methods doesn't show that they're right.", "quantities": [{"quantity": "Pt 4f7/2 binding energy from the Fermi level, in eV", "methods_and_checks": ["Plane-wave PAW DFT in VASP 6.6.1, as the difference of total energies with and without a core hole, corrected on a surface for the hole's periodic images. Each functional takes the same structure, which r²SCAN+rVV10 in our DFT code relaxed, mostly from a learned potential's proposal. Each element's binding energies are tied to one measured line, so the functionals' agreement on their size shows little, and it's their changes between members that test them. The runs have a frozen core, and on our test molecules r²SCAN's 2p shifts of Al, Si, P and S were on average 6 to 7% larger than all-electron PySCF's, by up to 0.6 eV, and some metals' were off by as large a share or more. A small shift whose initial- and final-state parts nearly cancel can be off by a larger one. A member with unlike atoms of an element gives the sort that its note names. Unless the quantity names an element, that atom can be of another element from one member to the next, as the one that binds comes first. Outside metals each face has its own zero, its vacuum level, so a change of binding energy between faces includes that of their potentials, and spectra wouldn't show it as it stands. Members can differ in their site and coverage, and their own records have the known errors."], "members": [{"member": "bare Co(0001)", "note": "4f7/2 of Pt in Pt(MeCp)Me3, bonded to 7 C; its own record has a doubt; its sort is unchecked against measurements", "r²SCAN": 73.51, "RPBE": 73.22, "PBEsol": 73.09}, {"member": "bare Ru(0001)", "note": "4f7/2 of Pt in Pt(MeCp)Me3, bonded to 4 C, and to 3 Ru of the surface; its own record has a doubt; its sort is unchecked against measurements", "r²SCAN": 72.32, "RPBE": 72.19, "PBEsol": 72.11}, {"member": "Ru(0001), with a quarter layer of O in hcp hollows (2×2)", "note": "4f7/2 of Pt in Pt(MeCp)Me3, bonded to 4 C, and to 3 Ru of the surface; its own record has a doubt; its sort is unchecked against measurements", "r²SCAN": 72.29, "RPBE": 72.15, "PBEsol": 72.08}, {"member": "bare Mo(110)", "note": "4f7/2 of Pt in Pt(MeCp)Me3, bonded to 4 C, and to 4 Mo of the surface; its own record has a doubt; its sort is unchecked against measurements", "r²SCAN": 72.9, "RPBE": 72.71, "PBEsol": 72.63}, {"member": "bare W(110)", "note": "4f7/2 of Pt in Pt(MeCp)Me3, bonded to 4 C, and to 4 W of the surface; its own record has a doubt; its sort is unchecked against measurements", "r²SCAN": 73.08, "RPBE": 72.9, "PBEsol": 72.79}, {"member": "bare TiN(100)", "note": "4f7/2 of Pt in Pt(MeCp)Me3, bonded to 4 C, and to Ti of the surface; its own record has a doubt; its sort is unchecked against measurements", "r²SCAN": 72.81, "RPBE": 72.56, "PBEsol": 72.44}], "agreement": {"margin": 0.1, "all methods": {"on_each_member's_sign": {"agree": 6, "disagree": 0}, "on_each_pair's_order": {"agree": 13, "disagree": 0, "too_close_to_tell": 2}}, "RPBE against r²SCAN": {"on_each_member's_sign": {"agree": 6, "disagree": 0}, "on_each_pair's_order": {"agree": 13, "disagree": 0, "too_close_to_tell": 2}, "mean_difference": -0.197, "mean_absolute_difference_as_percent_of_the_mean_size": 0.3, "mean_absolute_difference_in_changes_between_members_as_percent_of_their_mean_size": 13.5}, "PBEsol against r²SCAN": {"on_each_member's_sign": {"agree": 6, "disagree": 0}, "on_each_pair's_order": {"agree": 13, "disagree": 0, "too_close_to_tell": 2}, "mean_difference": -0.295, "mean_absolute_difference_as_percent_of_the_mean_size": 0.4, "mean_absolute_difference_in_changes_between_members_as_percent_of_their_mean_size": 18.3}}}, {"quantity": "shift from free Pt(MeCp)Me3's Pt bonded to 8 C, in eV", "methods_and_checks": ["Plane-wave PAW DFT in VASP 6.6.1, as the difference of total energies with and without a core hole, corrected on a surface for the hole's periodic images. Each functional takes the same structure, which r²SCAN+rVV10 in our DFT code relaxed, mostly from a learned potential's proposal. Each element's binding energies are tied to one measured line, so the functionals' agreement on their size shows little, and it's their changes between members that test them. The runs have a frozen core, and on our test molecules r²SCAN's 2p shifts of Al, Si, P and S were on average 6 to 7% larger than all-electron PySCF's, by up to 0.6 eV, and some metals' were off by as large a share or more. A small shift whose initial- and final-state parts nearly cancel can be off by a larger one. A member with unlike atoms of an element gives the sort that its note names. Unless the quantity names an element, that atom can be of another element from one member to the next, as the one that binds comes first. Outside metals each face has its own zero, its vacuum level, so a change of binding energy between faces includes that of their potentials, and spectra wouldn't show it as it stands. Members can differ in their site and coverage, and their own records have the known errors."], "members": [{"member": "bare Co(0001)", "note": "4f7/2 of Pt in Pt(MeCp)Me3, bonded to 7 C; counted from free Pt(MeCp)Me3's Pt bonded to 8 C; its own record has a doubt; its sort is unchecked against measurements", "r²SCAN": -0.47, "RPBE": -0.72, "PBEsol": -0.51}, {"member": "bare Ru(0001)", "note": "4f7/2 of Pt in Pt(MeCp)Me3, bonded to 4 C, and to 3 Ru of the surface; counted from free Pt(MeCp)Me3's Pt bonded to 8 C; its own record has a doubt; its sort is unchecked against measurements", "r²SCAN": -1.63, "RPBE": -1.67, "PBEsol": -1.42}, {"member": "Ru(0001), with a quarter layer of O in hcp hollows (2×2)", "note": "4f7/2 of Pt in Pt(MeCp)Me3, bonded to 4 C, and to 3 Ru of the surface; counted from free Pt(MeCp)Me3's Pt bonded to 8 C; its own record has a doubt; its sort is unchecked against measurements", "r²SCAN": -1.49, "RPBE": -1.55, "PBEsol": -1.32}, {"member": "bare Mo(110)", "note": "4f7/2 of Pt in Pt(MeCp)Me3, bonded to 4 C, and to 4 Mo of the surface; counted from free Pt(MeCp)Me3's Pt bonded to 8 C; its own record has a doubt; its sort is unchecked against measurements", "r²SCAN": -1.46, "RPBE": -1.57, "PBEsol": -1.34}, {"member": "bare W(110)", "note": "4f7/2 of Pt in Pt(MeCp)Me3, bonded to 4 C, and to 4 W of the surface; counted from free Pt(MeCp)Me3's Pt bonded to 8 C; its own record has a doubt; its sort is unchecked against measurements", "r²SCAN": -1.0, "RPBE": -1.14, "PBEsol": -0.99}, {"member": "bare TiN(100)", "note": "4f7/2 of Pt in Pt(MeCp)Me3, bonded to 4 C, and to Ti of the surface; counted from free Pt(MeCp)Me3's Pt bonded to 8 C; its own record has a doubt; its sort is unchecked against measurements", "r²SCAN": -3.47, "RPBE": -3.54, "PBEsol": -3.36}, {"member": "hydroxylated α-Al₂O₃(0001), with 15.3 bridging OH per nm²", "note": "4f7/2 of Pt in Pt(MeCp)Me3 (which has no bond to the surface), bonded to 8 C; counted from free Pt(MeCp)Me3's Pt bonded to 8 C; its sort is unchecked against measurements", "r²SCAN": -0.72, "HSE06": -0.73, "PBEsol": -0.76}], "agreement": {"margin": 0.1, "all methods": {"on_each_member's_sign": {"agree": 7, "disagree": 0}, "on_each_pair's_order": {"agree": 18, "disagree": 0, "too_close_to_tell": 3}}, "PBEsol against r²SCAN": {"on_each_member's_sign": {"agree": 7, "disagree": 0}, "on_each_pair's_order": {"agree": 18, "disagree": 0, "too_close_to_tell": 3}, "mean_difference": 0.0771, "mean_absolute_difference_as_percent_of_the_mean_size": 6.8, "mean_absolute_difference_in_changes_between_members_as_percent_of_their_mean_size": 11.3}, "RPBE against r²SCAN": {"on_each_member's_sign": {"agree": 6, "disagree": 0}, "on_each_pair's_order": {"agree": 13, "disagree": 0, "too_close_to_tell": 2}, "mean_difference": -0.112, "mean_absolute_difference_as_percent_of_the_mean_size": 7.0, "mean_absolute_difference_in_changes_between_members_as_percent_of_their_mean_size": 7.9}}}, {"quantity": "C 1s binding energy from the Fermi level, in eV", "methods_and_checks": ["Plane-wave PAW DFT in VASP 6.6.1, as the difference of total energies with and without a core hole, corrected on a surface for the hole's periodic images. Each functional takes the same structure, which r²SCAN+rVV10 in our DFT code relaxed, mostly from a learned potential's proposal. Each element's binding energies are tied to one measured line, so the functionals' agreement on their size shows little, and it's their changes between members that test them. The runs have a frozen core, and on our test molecules r²SCAN's 2p shifts of Al, Si, P and S were on average 6 to 7% larger than all-electron PySCF's, by up to 0.6 eV, and some metals' were off by as large a share or more. A small shift whose initial- and final-state parts nearly cancel can be off by a larger one. A member with unlike atoms of an element gives the sort that its note names. Unless the quantity names an element, that atom can be of another element from one member to the next, as the one that binds comes first. Outside metals each face has its own zero, its vacuum level, so a change of binding energy between faces includes that of their potentials, and spectra wouldn't show it as it stands. Members can differ in their site and coverage, and their own records have the known errors."], "members": [{"member": "bare Co(0001)", "note": "1s of C in Pt(MeCp)Me3, bonded to H and 2 C, and to 3 Co of the surface; its sort is unchecked against measurements", "r²SCAN": 285.32, "RPBE": 285.3, "PBEsol": 285.36}, {"member": "bare Ru(0001)", "note": "1s of C in Pt(MeCp)Me3, bonded to H and 2 C, and to 2 Ru of the surface; its own record has a doubt; its sort is unchecked against measurements", "r²SCAN": 284.31, "RPBE": 284.35, "PBEsol": 284.47}, {"member": "Ru(0001), with a quarter layer of O in hcp hollows (2×2)", "note": "1s of C in Pt(MeCp)Me3, bonded to H and 2 C, and to Ru of the surface; its own record has a doubt; its sort is unchecked against measurements", "r²SCAN": 283.37, "RPBE": 283.43, "PBEsol": 283.54}, {"member": "bare Mo(110)", "note": "1s of C in Pt(MeCp)Me3, bonded to H and 2 C, and to 3 Mo of the surface; its own record has a doubt; its sort is unchecked against measurements", "r²SCAN": 284.47, "RPBE": 284.51, "PBEsol": 284.64}, {"member": "bare W(110)", "note": "1s of C in Pt(MeCp)Me3, bonded to H and 2 C, and to 3 W of the surface; its own record has a doubt; its sort is unchecked against measurements", "r²SCAN": 284.51, "RPBE": 284.58, "PBEsol": 284.7}, {"member": "bare TiN(100)", "note": "1s of C in Pt(MeCp)Me3, bonded to 3 H and Pt; its own record has a doubt; its sort is unchecked against measurements", "r²SCAN": 283.97, "RPBE": 283.94, "PBEsol": 283.94}]}, {"quantity": "shift from free Pt(MeCp)Me3's C bonded to H, 2 C and Pt, in eV", "methods_and_checks": ["Plane-wave PAW DFT in VASP 6.6.1, as the difference of total energies with and without a core hole, corrected on a surface for the hole's periodic images. Each functional takes the same structure, which r²SCAN+rVV10 in our DFT code relaxed, mostly from a learned potential's proposal. Each element's binding energies are tied to one measured line, so the functionals' agreement on their size shows little, and it's their changes between members that test them. The runs have a frozen core, and on our test molecules r²SCAN's 2p shifts of Al, Si, P and S were on average 6 to 7% larger than all-electron PySCF's, by up to 0.6 eV, and some metals' were off by as large a share or more. A small shift whose initial- and final-state parts nearly cancel can be off by a larger one. A member with unlike atoms of an element gives the sort that its note names. Unless the quantity names an element, that atom can be of another element from one member to the next, as the one that binds comes first. Outside metals each face has its own zero, its vacuum level, so a change of binding energy between faces includes that of their potentials, and spectra wouldn't show it as it stands. Members can differ in their site and coverage, and their own records have the known errors."], "members": [{"member": "bare Co(0001)", "note": "1s of C in Pt(MeCp)Me3, bonded to H and 2 C, and to 3 Co of the surface; counted from free Pt(MeCp)Me3's C bonded to H, 2 C and Pt (the one at 290.20 eV in r²SCAN, 1.41, 1.43 and 2.33 Å from its heavy neighbours); its sort is unchecked against measurements", "r²SCAN": 0.14, "RPBE": -0.05, "PBEsol": 0.15}, {"member": "bare Ru(0001)", "note": "1s of C in Pt(MeCp)Me3, bonded to H and 2 C, and to 2 Ru of the surface; counted from free Pt(MeCp)Me3's C bonded to H, 2 C and Pt (the one at 290.01 eV in r²SCAN, 1.42, 1.43 and 2.33 Å from its heavy neighbours); its own record has a doubt; its sort is unchecked against measurements. Of its like atoms that share a line, only the one with the hole gives the shift. They differ in the gas, so a step to another member can include a change of atom.", "r²SCAN": -0.65, "RPBE": -0.74, "PBEsol": -0.5}, {"member": "Ru(0001), with a quarter layer of O in hcp hollows (2×2)", "note": "1s of C in Pt(MeCp)Me3, bonded to H and 2 C, and to Ru of the surface; counted from free Pt(MeCp)Me3's C bonded to H, 2 C and Pt (the one at 290.20 eV in r²SCAN, 1.41, 1.43 and 2.33 Å from its heavy neighbours); its own record has a doubt; its sort is unchecked against measurements. Of its like atoms that share a line, only the one with the hole gives the shift. They differ in the gas, so a step to another member can include a change of atom.", "r²SCAN": -1.61, "RPBE": -1.68, "PBEsol": -1.47}, {"member": "bare Mo(110)", "note": "1s of C in Pt(MeCp)Me3, bonded to H and 2 C, and to 3 Mo of the surface; counted from free Pt(MeCp)Me3's C bonded to H, 2 C and Pt (the one at 290.27 eV in r²SCAN, 1.41, 1.43 and 2.33 Å from its heavy neighbours); its own record has a doubt; its sort is unchecked against measurements", "r²SCAN": -1.17, "RPBE": -1.24, "PBEsol": -1.0}, {"member": "bare W(110)", "note": "1s of C in Pt(MeCp)Me3, bonded to H and 2 C, and to 3 W of the surface; counted from free Pt(MeCp)Me3's C bonded to H, 2 C and Pt (the one at 290.27 eV in r²SCAN, 1.41, 1.43 and 2.33 Å from its heavy neighbours); its own record has a doubt; its sort is unchecked against measurements", "r²SCAN": -0.84, "RPBE": -0.93, "PBEsol": -0.76}, {"member": "bare TiN(100)", "note": "1s of C in Pt(MeCp)Me3, bonded to H, 2 C and Pt; counted from free Pt(MeCp)Me3's C bonded to H, 2 C and Pt (the one at 290.20 eV in r²SCAN, 1.41, 1.43 and 2.33 Å from its heavy neighbours); its own record has a doubt; its sort is unchecked against measurements", "r²SCAN": -3.11, "RPBE": -3.15, "PBEsol": -2.99}, {"member": "hydroxylated α-Al₂O₃(0001), with 15.3 bridging OH per nm²", "note": "1s of C in Pt(MeCp)Me3 (which has no bond to the surface), bonded to H, 2 C and Pt; counted from free Pt(MeCp)Me3's C bonded to H, 2 C and Pt (the one at 289.97 eV in r²SCAN, 1.43, 1.43 and 2.33 Å from its heavy neighbours); its sort is unchecked against measurements. Of its like atoms that share a line, only the one with the hole gives the shift. They differ in the gas, so a step to another member can include a change of atom.", "r²SCAN": -0.68, "HSE06": -0.68, "PBEsol": -0.72}], "agreement": {"margin": 0.1, "all methods": {"on_each_member's_sign": {"agree": 6, "disagree": 0, "too_close_to_tell": 1}, "on_each_pair's_order": {"agree": 19, "disagree": 0, "too_close_to_tell": 2}}, "PBEsol against r²SCAN": {"on_each_member's_sign": {"agree": 7, "disagree": 0}, "on_each_pair's_order": {"agree": 19, "disagree": 0, "too_close_to_tell": 2}, "mean_difference": 0.09, "mean_absolute_difference_as_percent_of_the_mean_size": 8.7, "mean_absolute_difference_in_changes_between_members_as_percent_of_their_mean_size": 8.0}, "RPBE against r²SCAN": {"on_each_member's_sign": {"agree": 5, "disagree": 0, "too_close_to_tell": 1}, "on_each_pair's_order": {"agree": 15, "disagree": 0}, "mean_difference": -0.0917, "mean_absolute_difference_as_percent_of_the_mean_size": 7.3, "mean_absolute_difference_in_changes_between_members_as_percent_of_their_mean_size": 4.3}}}, {"quantity": "shift from free Pt(MeCp)Me3's C bonded to 3 C and Pt, in eV", "methods_and_checks": ["Plane-wave PAW DFT in VASP 6.6.1, as the difference of total energies with and without a core hole, corrected on a surface for the hole's periodic images. Each functional takes the same structure, which r²SCAN+rVV10 in our DFT code relaxed, mostly from a learned potential's proposal. Each element's binding energies are tied to one measured line, so the functionals' agreement on their size shows little, and it's their changes between members that test them. The runs have a frozen core, and on our test molecules r²SCAN's 2p shifts of Al, Si, P and S were on average 6 to 7% larger than all-electron PySCF's, by up to 0.6 eV, and some metals' were off by as large a share or more. A small shift whose initial- and final-state parts nearly cancel can be off by a larger one. A member with unlike atoms of an element gives the sort that its note names. Unless the quantity names an element, that atom can be of another element from one member to the next, as the one that binds comes first. Outside metals each face has its own zero, its vacuum level, so a change of binding energy between faces includes that of their potentials, and spectra wouldn't show it as it stands. Members can differ in their site and coverage, and their own records have the known errors."], "members": [{"member": "bare Co(0001)", "note": "1s of C in Pt(MeCp)Me3, bonded to 3 C and Pt; counted from free Pt(MeCp)Me3's C bonded to 3 C and Pt; its sort is unchecked against measurements", "r²SCAN": -0.36, "RPBE": -0.58, "PBEsol": -0.41}, {"member": "bare Ru(0001)", "note": "1s of C in Pt(MeCp)Me3, bonded to 3 C; counted from free Pt(MeCp)Me3's C bonded to 3 C and Pt; its own record has a doubt; its sort is unchecked against measurements", "r²SCAN": -1.4, "RPBE": -1.52, "PBEsol": -1.32}, {"member": "Ru(0001), with a quarter layer of O in hcp hollows (2×2)", "note": "1s of C in Pt(MeCp)Me3, bonded to 3 C; counted from free Pt(MeCp)Me3's C bonded to 3 C and Pt; its own record has a doubt; its sort is unchecked against measurements", "r²SCAN": -1.8, "RPBE": -1.91, "PBEsol": -1.72}, {"member": "bare Mo(110)", "note": "1s of C in Pt(MeCp)Me3, bonded to 3 C, and to Mo of the surface; counted from free Pt(MeCp)Me3's C bonded to 3 C and Pt; its own record has a doubt; its sort is unchecked against measurements", "r²SCAN": -1.21, "RPBE": -1.33, "PBEsol": -1.12}, {"member": "bare W(110)", "note": "1s of C in Pt(MeCp)Me3, bonded to 3 C, and to W of the surface; counted from free Pt(MeCp)Me3's C bonded to 3 C and Pt; its own record has a doubt; its sort is unchecked against measurements", "r²SCAN": -1.01, "RPBE": -1.16, "PBEsol": -1.0}, {"member": "bare TiN(100)", "note": "1s of C in Pt(MeCp)Me3, bonded to 3 C; counted from free Pt(MeCp)Me3's C bonded to 3 C and Pt; its own record has a doubt; its sort is unchecked against measurements", "r²SCAN": -3.0, "RPBE": -3.1, "PBEsol": -2.95}, {"member": "hydroxylated α-Al₂O₃(0001), with 15.3 bridging OH per nm²", "note": "1s of C in Pt(MeCp)Me3 (which has no bond to the surface), bonded to 3 C and Pt; counted from free Pt(MeCp)Me3's C bonded to 3 C and Pt; its sort is unchecked against measurements", "r²SCAN": -0.83, "HSE06": -0.83, "PBEsol": -0.87}], "agreement": {"margin": 0.1, "all methods": {"on_each_member's_sign": {"agree": 7, "disagree": 0}, "on_each_pair's_order": {"agree": 21, "disagree": 0}}, "PBEsol against r²SCAN": {"on_each_member's_sign": {"agree": 7, "disagree": 0}, "on_each_pair's_order": {"agree": 21, "disagree": 0}, "mean_difference": 0.0314, "mean_absolute_difference_as_percent_of_the_mean_size": 4.2, "mean_absolute_difference_in_changes_between_members_as_percent_of_their_mean_size": 7.1}, "RPBE against r²SCAN": {"on_each_member's_sign": {"agree": 6, "disagree": 0}, "on_each_pair's_order": {"agree": 15, "disagree": 0}, "mean_difference": -0.137, "mean_absolute_difference_as_percent_of_the_mean_size": 9.3, "mean_absolute_difference_in_changes_between_members_as_percent_of_their_mean_size": 4.6}}}, {"quantity": "shift from free Pt(MeCp)Me3's C bonded to 3 H and Pt, in eV", "methods_and_checks": ["Plane-wave PAW DFT in VASP 6.6.1, as the difference of total energies with and without a core hole, corrected on a surface for the hole's periodic images. Each functional takes the same structure, which r²SCAN+rVV10 in our DFT code relaxed, mostly from a learned potential's proposal. Each element's binding energies are tied to one measured line, so the functionals' agreement on their size shows little, and it's their changes between members that test them. The runs have a frozen core, and on our test molecules r²SCAN's 2p shifts of Al, Si, P and S were on average 6 to 7% larger than all-electron PySCF's, by up to 0.6 eV, and some metals' were off by as large a share or more. A small shift whose initial- and final-state parts nearly cancel can be off by a larger one. A member with unlike atoms of an element gives the sort that its note names. Unless the quantity names an element, that atom can be of another element from one member to the next, as the one that binds comes first. Outside metals each face has its own zero, its vacuum level, so a change of binding energy between faces includes that of their potentials, and spectra wouldn't show it as it stands. Members can differ in their site and coverage, and their own records have the known errors."], "members": [{"member": "bare Co(0001)", "note": "1s of C in Pt(MeCp)Me3, bonded to 3 H and Pt; counted from free Pt(MeCp)Me3's C bonded to 3 H and Pt; its own record has a doubt; its sort is unchecked against measurements. With a hole in every cell the work function is under 2 eV, so the species probably draws too many electrons.", "r²SCAN": 0.06, "RPBE": -0.19, "PBEsol": -0.01}, {"member": "bare Ru(0001)", "note": "1s of C in Pt(MeCp)Me3, bonded to 3 H and Pt; counted from free Pt(MeCp)Me3's C bonded to 3 H and Pt; its own record has a doubt; its sort is unchecked against measurements", "r²SCAN": -0.97, "RPBE": -1.08, "PBEsol": -0.87}, {"member": "Ru(0001), with a quarter layer of O in hcp hollows (2×2)", "note": "1s of C in Pt(MeCp)Me3, bonded to 3 H and Pt, and to Ru of the surface; counted from free Pt(MeCp)Me3's C bonded to 3 H and Pt; its own record has a doubt; its sort is unchecked against measurements", "r²SCAN": -0.85, "RPBE": -0.93, "PBEsol": -0.7}, {"member": "bare Mo(110)", "note": "1s of C in Pt(MeCp)Me3, bonded to 3 H and Pt, and to Mo of the surface; counted from free Pt(MeCp)Me3's C bonded to 3 H and Pt; its own record has a doubt; its sort is unchecked against measurements", "r²SCAN": -0.65, "RPBE": -0.78, "PBEsol": -0.57}, {"member": "bare W(110)", "note": "1s of C in Pt(MeCp)Me3, bonded to 3 H and Pt, and to W of the surface; counted from free Pt(MeCp)Me3's C bonded to 3 H and Pt; its own record has a doubt; its sort is unchecked against measurements", "r²SCAN": -0.82, "RPBE": -0.95, "PBEsol": -0.79}, {"member": "bare TiN(100)", "note": "1s of C in Pt(MeCp)Me3, bonded to 3 H and Pt; counted from free Pt(MeCp)Me3's C bonded to 3 H and Pt; its own record has a doubt; its sort is unchecked against measurements", "r²SCAN": -2.6, "RPBE": -2.69, "PBEsol": -2.54}, {"member": "hydroxylated α-Al₂O₃(0001), with 15.3 bridging OH per nm²", "note": "1s of C in Pt(MeCp)Me3 (which has no bond to the surface), bonded to 3 H and Pt; counted from free Pt(MeCp)Me3's C bonded to 3 H and Pt; its sort is unchecked against measurements", "r²SCAN": -0.66, "HSE06": -0.66, "PBEsol": -0.7}], "agreement": {"margin": 0.1, "all methods": {"on_each_member's_sign": {"agree": 6, "disagree": 0, "too_close_to_tell": 1}, "on_each_pair's_order": {"agree": 16, "disagree": 0, "too_close_to_tell": 5}}, "PBEsol against r²SCAN": {"on_each_member's_sign": {"agree": 6, "disagree": 0, "too_close_to_tell": 1}, "on_each_pair's_order": {"agree": 16, "disagree": 0, "too_close_to_tell": 5}, "mean_difference": 0.0443, "mean_absolute_difference_as_percent_of_the_mean_size": 8.0, "mean_absolute_difference_in_changes_between_members_as_percent_of_their_mean_size": 11.2}, "RPBE against r²SCAN": {"on_each_member's_sign": {"agree": 5, "disagree": 0, "too_close_to_tell": 1}, "on_each_pair's_order": {"agree": 14, "disagree": 0, "too_close_to_tell": 1}, "mean_difference": -0.132, "mean_absolute_difference_as_percent_of_the_mean_size": 13.3, "mean_absolute_difference_in_changes_between_members_as_percent_of_their_mean_size": 6.9}}}, {"quantity": "shift from free Pt(MeCp)Me3's C bonded to 3 H and C, in eV", "methods_and_checks": ["Plane-wave PAW DFT in VASP 6.6.1, as the difference of total energies with and without a core hole, corrected on a surface for the hole's periodic images. Each functional takes the same structure, which r²SCAN+rVV10 in our DFT code relaxed, mostly from a learned potential's proposal. Each element's binding energies are tied to one measured line, so the functionals' agreement on their size shows little, and it's their changes between members that test them. The runs have a frozen core, and on our test molecules r²SCAN's 2p shifts of Al, Si, P and S were on average 6 to 7% larger than all-electron PySCF's, by up to 0.6 eV, and some metals' were off by as large a share or more. A small shift whose initial- and final-state parts nearly cancel can be off by a larger one. A member with unlike atoms of an element gives the sort that its note names. Unless the quantity names an element, that atom can be of another element from one member to the next, as the one that binds comes first. Outside metals each face has its own zero, its vacuum level, so a change of binding energy between faces includes that of their potentials, and spectra wouldn't show it as it stands. Members can differ in their site and coverage, and their own records have the known errors."], "members": [{"member": "bare Co(0001)", "note": "1s of C in Pt(MeCp)Me3, bonded to 3 H and C; counted from free Pt(MeCp)Me3's C bonded to 3 H and C; its sort is unchecked against measurements", "r²SCAN": -0.62, "RPBE": -0.81, "PBEsol": -0.66}, {"member": "bare Ru(0001)", "note": "1s of C in Pt(MeCp)Me3, bonded to 3 H and C; counted from free Pt(MeCp)Me3's C bonded to 3 H and C; its own record has a doubt; its sort is unchecked against measurements", "r²SCAN": -1.1, "RPBE": -1.22, "PBEsol": -1.05}, {"member": "Ru(0001), with a quarter layer of O in hcp hollows (2×2)", "note": "1s of C in Pt(MeCp)Me3, bonded to 3 H and C; counted from free Pt(MeCp)Me3's C bonded to 3 H and C; its own record has a doubt; its sort is unchecked against measurements", "r²SCAN": -1.18, "RPBE": -1.27, "PBEsol": -1.13}, {"member": "bare Mo(110)", "note": "1s of C in Pt(MeCp)Me3, bonded to 3 H and C; counted from free Pt(MeCp)Me3's C bonded to 3 H and C; its own record has a doubt; its sort is unchecked against measurements", "r²SCAN": -1.13, "RPBE": -1.29, "PBEsol": -1.11}, {"member": "bare W(110)", "note": "1s of C in Pt(MeCp)Me3, bonded to 3 H and C; counted from free Pt(MeCp)Me3's C bonded to 3 H and C; its own record has a doubt; its sort is unchecked against measurements", "r²SCAN": -1.04, "RPBE": -1.22, "PBEsol": -1.09}, {"member": "bare TiN(100)", "note": "1s of C in Pt(MeCp)Me3, bonded to 3 H and C; counted from free Pt(MeCp)Me3's C bonded to 3 H and C; its own record has a doubt; its sort is unchecked against measurements", "r²SCAN": -2.3, "RPBE": -2.41, "PBEsol": -2.28}, {"member": "hydroxylated α-Al₂O₃(0001), with 15.3 bridging OH per nm²", "note": "1s of C in Pt(MeCp)Me3 (which has no bond to the surface), bonded to 3 H and C; counted from free Pt(MeCp)Me3's C bonded to 3 H and C; its sort is unchecked against measurements", "r²SCAN": -1.0, "HSE06": -1.0, "PBEsol": -1.05}], "agreement": {"margin": 0.1, "all methods": {"on_each_member's_sign": {"agree": 7, "disagree": 0}, "on_each_pair's_order": {"agree": 11, "disagree": 0, "too_close_to_tell": 10}}, "PBEsol against r²SCAN": {"on_each_member's_sign": {"agree": 7, "disagree": 0}, "on_each_pair's_order": {"agree": 11, "disagree": 0, "too_close_to_tell": 10}, "mean_difference": 0.0, "mean_absolute_difference_as_percent_of_the_mean_size": 3.3, "mean_absolute_difference_in_changes_between_members_as_percent_of_their_mean_size": 10.2}, "RPBE against r²SCAN": {"on_each_member's_sign": {"agree": 6, "disagree": 0}, "on_each_pair's_order": {"agree": 9, "disagree": 0, "too_close_to_tell": 6}, "mean_difference": -0.142, "mean_absolute_difference_as_percent_of_the_mean_size": 11.5, "mean_absolute_difference_in_changes_between_members_as_percent_of_their_mean_size": 8.5}}}, {"quantity": "shift from the substrate's own line, of a surface atom that the species has changed, in eV", "methods_and_checks": ["Plane-wave PAW DFT in VASP 6.6.1, as the difference of total energies with and without a core hole, corrected on a surface for the hole's periodic images. Each functional takes the same structure, which r²SCAN+rVV10 in our DFT code relaxed, mostly from a learned potential's proposal. Each element's binding energies are tied to one measured line, so the functionals' agreement on their size shows little, and it's their changes between members that test them. The runs have a frozen core, and on our test molecules r²SCAN's 2p shifts of Al, Si, P and S were on average 6 to 7% larger than all-electron PySCF's, by up to 0.6 eV, and some metals' were off by as large a share or more. A small shift whose initial- and final-state parts nearly cancel can be off by a larger one. A member with unlike atoms of an element gives the sort that its note names. Unless the quantity names an element, that atom can be of another element from one member to the next, as the one that binds comes first. Outside metals each face has its own zero, its vacuum level, so a change of binding energy between faces includes that of their potentials, and spectra wouldn't show it as it stands. Members can differ in their site and coverage, and their own records have the known errors."], "members": [{"member": "bare Co(0001)", "note": "2p3/2 of surface Co bonded to 9 Co, and to 2 C of the species; its own record has a doubt; its sort is unchecked against measurements", "r²SCAN": -0.15, "RPBE": -0.16, "PBEsol": -0.16}, {"member": "bare Ru(0001)", "note": "3d5/2 of surface Ru bonded to 9 Ru, and to 2 C of the species; its own record has a doubt; its sort is unchecked against measurements", "r²SCAN": -0.25, "RPBE": -0.23, "PBEsol": -0.21}, {"member": "Ru(0001), with a quarter layer of O in hcp hollows (2×2)", "note": "3d5/2 of surface Ru bonded to 9 Ru, and to 2 C of the species; its own record has a doubt; its sort is unchecked against measurements", "r²SCAN": -0.41, "RPBE": -0.37, "PBEsol": -0.35}, {"member": "bare Mo(110)", "note": "3d5/2 of surface Mo bonded to 10 Mo, and to 2 C of the species; its own record has a doubt; its sort is unchecked against measurements", "r²SCAN": -0.15, "RPBE": -0.17, "PBEsol": -0.16}, {"member": "bare W(110)", "note": "4f7/2 of surface W bonded to 10 W, and to 2 C of the species; its own record has a doubt; its sort is unchecked against measurements", "r²SCAN": -0.23, "RPBE": -0.22, "PBEsol": -0.22}, {"member": "bare TiN(100)", "note": "2p3/2 of surface Ti bonded to 5 N, and to Pt of the species; its own record has a doubt; its sort is unchecked against measurements", "r²SCAN": 0.72, "RPBE": 0.61, "PBEsol": 0.6}], "agreement": {"margin": 0.1, "all methods": {"on_each_member's_sign": {"agree": 6, "disagree": 0}, "on_each_pair's_order": {"agree": 9, "disagree": 0, "too_close_to_tell": 6}}, "RPBE against r²SCAN": {"on_each_member's_sign": {"agree": 6, "disagree": 0}, "on_each_pair's_order": {"agree": 9, "disagree": 0, "too_close_to_tell": 6}, "mean_difference": -0.0117, "mean_absolute_difference_as_percent_of_the_mean_size": 11.0, "mean_absolute_difference_in_changes_between_members_as_percent_of_their_mean_size": 14.8}, "PBEsol against r²SCAN": {"on_each_member's_sign": {"agree": 6, "disagree": 0}, "on_each_pair's_order": {"agree": 9, "disagree": 0, "too_close_to_tell": 6}, "mean_difference": -0.005, "mean_absolute_difference_as_percent_of_the_mean_size": 13.1, "mean_absolute_difference_in_changes_between_members_as_percent_of_their_mean_size": 17.7}}}]}